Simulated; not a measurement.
{"formula": "NiIr3", "space_group": "Imm2", "property": "relaxed structure and formation energy", "method": {"name": "r²SCAN", "program": "dft", "known_error": "On magnetic metals in our tests, it missed measured formation enthalpies by 0.08 eV per atom and volumes by 2% on average. Its competing phases and elements may have used any of our builds. Put on one zero, their energies agreed within 0.13 meV per atom in nine of ten, but about one magnetic run in fifty ended in another state."}, "notes": ["A learned potential took the relaxation's first steps, and DFT finished it. No distortion of lower symmetry was looked for, except any that an order of spins or orbitals brings, so the crystal may be unstable against one.", "The values with spin–orbit coupling rest on a further run, with no atom moved and the spins started along c. All the others leave it out.", "The hull is built from a list of measured and predicted phases of these elements, in the same method. Most of those were relaxed by a learned potential and then loosely by DFT, which in a few left the potential's cell as it was.", "In our tests the cohesive energies of 22 transition metals missed by 0.4 eV per atom on average, and a compound carries its elements' errors in proportion.", "The states at the Fermi level are averaged over about 0.1 eV.", "A label such as Ir1 counts that element's sites, in the structure's order.", "The formation energy is relative to ferromagnetic fcc Ni and fcc Ir.", "r²SCAN can give a metal moments that are too large, or that the real one lacks, and can choose the wrong order."], "structure": {"cell": {"a": 2.709, "b": 8.592, "c": 4.656}, "sites": [["Ni", "2a", 0, 0, 0], ["Ir", "2b", 0, 0.5, -0.0002], ["Ir", "4d", 0, 0.2506, 0.6671]], "relaxed_in": "r²SCAN", "before_relaxation": {"source": "a calculated one from the Alexandria database", "space_group": "Imm2", "cell": {"a": 2.734, "b": 8.674, "c": 4.676}, "sites": [["Ni", "2a", 0, 0, 0], ["Ir", "2b", 0, 0.5, 0.0057], ["Ir", "4d", 0, 0.2506, 0.6678]]}}, "values": {"formation_energy_eV_per_atom": 0.039, "energy_above_hull_meV_per_atom": 50, "cohesive_energy_eV_per_atom": 6.47, "band_gap_eV": 0.0, "states_at_fermi_level_per_eV_per_atom": 0.86, "unenhanced_sommerfeld_coefficient_mJ_per_K2_per_mol_of_atoms": 2.03, "density_g_per_cm3": 19.47, "volume_Å3_per_atom": 13.55, "magnetic_order": "ferromagnetic", "kind_of_order_is_decided_in_this_method": true, "net_moment_μB_per_formula_unit": 1.93, "formation_energy_with_spin_orbit_eV_per_atom": 0.033, "band_gap_with_spin_orbit_eV": 0.0, "states_at_fermi_level_with_spin_orbit_per_eV_per_atom": 0.91, "dimensions_of_bonding": 3, "is_polar": true, "nearest_neighbours_Å": {"Ir–Ir": 2.64, "Ni–Ir": 2.65}, "neighbours": {"Ni": "10 Ir (6 at 2.65 and 4 at 2.69 Å) and 2 Ni at 2.71 Å [anticuboctahedron]", "Ir1": "8 Ir (2 at 2.64, 4 at 2.66 and 2 at 2.71 Å) and 4 Ni at 2.69 Å [anticuboctahedron]", "Ir2": "9 Ir at 2.64 to 2.71 Å and 3 Ni at 2.65 Å [anticuboctahedron]"}, "lowest_mixture_of_other_formulas": [{"formula": "NiIr", "space_group": "I4_1/amd", "share_of_atoms": 0.5, "formation_energy_eV_per_atom": -0.021, "structure_is_from": "Alexandria"}, {"formula": "Ir", "share_of_atoms": 0.5}], "energy_above_that_mixture_meV_per_atom": 50}, "notes_on_the_results": {"notes": ["Another structure of this formula, one from the Materials Project in space group I4/mmm, lies 31 meV per atom below the crystal. That structure has a formation energy of 0.008 eV per atom and 13.4 Å³ per atom, and is listed with 4 atoms in its primitive cell. On its own mesh of k-points, that structure's gap is zero in r²SCAN."]}, "run_times": {"relaxation_and_ground_state": ["The learned potential PET-OMat, first guess at the structure, which DFT may not use (4 atoms): 9 s on 4 vCPUs (AMD EPYC).", "r²SCAN single point, 6 runs: from 7 s (4 atoms, 648 k-points, light settings) to 27 s (4 atoms, 648 k-points, spin-polarised, light settings) on 4 vCPUs (Intel Xeon), summing to 1.8 min.", "r²SCAN single point, 9 runs (spin-polarised): from 15 s (8 atoms, 384 k-points, light settings) to 80 s (8 atoms, 972 k-points) on 16 vCPUs, summing to 4.8 min.", "r²SCAN relaxation, 6 runs (spin-polarised): from 17 s (4 atoms, 768 k-points, 5 steps) to 77 s (4 atoms, 3,840 k-points, 4 steps) on 16 vCPUs (Intel Xeon), summing to 4.7 min.", "r²SCAN single point with band energies (4 atoms, 3,840 k-points, bands at 596 k-points, spin-polarised): 43 s on 16 vCPUs (Intel Xeon).", "r²SCAN single point with density of states (4 atoms, 3,087 k-points, spin-polarised): 36 s on 16 vCPUs (Intel Xeon).", "r²SCAN+SOC single point with density of states (4 atoms, 3,087 k-points): 79 s on 16 vCPUs (Intel Xeon).", "Together these used 3.4 vCPU-hours."]}}